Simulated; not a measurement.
{"formula": "CaIr2Ge2", "space_group": "I4/mmm", "property": "optical response and colour of a metal", "method": {"name": "r²SCAN", "program": "dft", "known_error": "In our tests on 21 metals, its reflectance near 633 nm missed the measured one by 4 percentage points in the median, but by 19 to 28 in copper, TiN and AuAl₂, and in an earlier test by 38 in VN."}, "notes": ["The spectrum is that of independent particles, without local fields or spin–orbit coupling. The free electrons' damping isn't calculated, but taken as 0.1 eV. The transitions between bands are smeared by 0.1 eV, and their lifetimes, which would smooth peaks and dips, are left out.", "A reflectance is a flat surface's at normal incidence, and the colour is that of its mirror reflection in daylight. They and ε are means over polarisations. The film is free-standing and has that mean ε, and the sunlight is AM1.5G. The sphere is far smaller than the wavelength, and a value for a range is a mean over photon energy. The dip is the lowest clear local minimum from 390 to 750 nm, and its place is only rough.", "The lowest plasmon is taken as the first energy at which ε₁ rises through zero with an ε₂ under 2, or under 5 if that zero is sharp. The strongest peak of energy loss can lie far higher. Over 8 eV ε₁ often grazes zero, so the plasmon can be many eV wide, and another zero could have counted. Its energy hasn't been tested against measurement."], "structure": {"cell": {"a": 4.16, "c": 10.357}, "sites": [["Ca", "2a", 0, 0, 0], ["Ir", "4d", 0, 0.5, 0.25], ["Ge", "4e", 0, 0, 0.375]], "relaxed_in": "r²SCAN", "starting_structure": "a calculated one from the Materials Project"}, "values": {"unscreened_plasma_energy_of_free_electrons_eV": 4.34, "least_unscreened_plasma_energy_over_polarisations_eV": 3.85, "polarisation_of_plasmon_and_onset": "along c", "lowest_plasmon_eV": 16.04, "interband_onset_eV": null, "reflectance_percent": {"450 nm": 35, "550 nm": 44, "633 nm": 45, "650 nm": 47}, "permittivity_at_633_nm": {"ε1": 3.6, "ε2": 15}, "dip_in_reflectance": {"wavelength_nm": 440, "reflectance_percent": 34}, "interband_ε2": {"0.5 eV": 10, "0.75 eV": 13, "1 eV": 18, "1.25 eV": 15, "1.5 eV": 15, "2 eV": 14, "3 eV": 10, "5 eV": 8.3}, "colour_CIELAB": {"L*": 72, "a*": -3, "b*": 9, "C*": 9}, "sunlight_absorbed_by_an_opaque_piece_percent": 51, "daylight_through_a_10_nm_film_percent": 31, "width_of_hyperbolic_range_eV": 0.0, "absorption_of_a_small_sphere_in_water_um2_per_um3": {"400 to 700 nm": 17, "700 to 1350 nm": 6.6}, "mean_interband_ε2_from_800_to_2500_nm": 14}, "ground_state": {"method": "r²SCAN", "program": "dft", "energy_above_hull_meV_per_atom": 0, "magnetic_order": "none"}, "notes_on_the_results": {"notes": ["The free electrons' plasma energy is 4.34 eV (3.8 across c and 5.2 along c). The plasmon is given for light polarised along c, where the crystal conducts best. That polarisation's ε₁ first rises through zero at 1.99 eV, but with an ε₂ of 6.3 that is too damped to count as a plasmon. The lowest zero that is sharp, or has little loss, is the plasmon at 16.04 eV.", "Up to 8 eV, the mean ε₂ of the transitions between bands has local peaks of 18 at 1.0 eV and 12 at 3.3 eV. For light polarised along c, the ε₂ of the transitions between bands is already over 1 at 0.3 eV, the lowest energy that is looked at, so no onset is given. A clear window, in which it stays under 1 just above the plasmon, is looked for only where the plasmon lies under 5 eV.", "At 633 nm, by axis, ε is 5.7 + 20i across c and −0.49 + 6.3i along c. Depending on the polarisation, it reflects 50% across c and 36% along c, a contrast of 13 points by the unrounded values.", "Between 0.5 and 5 eV, a small sphere of it in water absorbs with its most prominent peak at 2.68 eV, where its cross-section for each volume is 21 μm² per μm³ and ε is 2.4 + 6.0i for the polarisation that absorbs most. By 5 eV that cross-section has risen further, to 51. The sphere's plasmon needs ε₁ near −3.5 and a small ε₂.", "From 0.73 eV to 1.99 eV, ε₁ is negative for one polarisation and positive for another, and that is the widest of several such stretches. But to count as hyperbolic it has to be larger in size than ε₂ in both, and no such range is 0.05 eV wide. Within that stretch it comes nearest at 1.16 eV, where ε is 13 + 15i across c and −21 + 16i along c."]}, "run_times": {"this_property": ["r²SCAN single point with independent-particle optics (5 atoms, 864 k-points, 42 empty bands): 4.7 min on 4 vCPUs (Intel Xeon)."]}}